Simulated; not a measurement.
{"formula": "AlAs", "space_group": "F-43m", "property": "the elastic constants, and the bulk, shear and Young's moduli", "method": {"name": "small strains, starting from the crystal as relaxed in vdW-DF-cx", "program": "VASP 6.6.1", "run_in": "vdW-DF-cx", "as_run": ["VASP strained the relaxed crystal, in vdW-DF-cx."], "in_general": "The cell is strained slightly along each independent direction, its atoms are relaxed, and the elastic constants are read from the stresses, in the ground state's own method and magnetic order. The moduli are Hill's means for a dense polycrystal at 0 K. They say how a perfect crystal gives at first, and nothing of when it yields or breaks. Our DFT code, VASP or ABINIT gives the forces and stresses, and our own scripts fit the constants to them. Outside our DFT code they also relax the atoms, and they correct VASP's stress for its cutoff."}, "notes": ["VASP strained the relaxed crystal, in vdW-DF-cx."], "values": {"bulk_modulus_in_GPa": 71, "shear_modulus_in_GPa": 40, "Young's_modulus_in_GPa": 101}, "structure": {"cell": {"a": 5.684}, "sites": [["Al", "4a", 0, 0, 0], ["As", "4c", 0.25, 0.25, 0.25]], "relaxed_in": "vdW-DF-cx", "starting_structure": "a measured one from the Crystallography Open Database"}, "notes_on_the_results": {"notes": ["Elastic constants in GPa (atoms relaxed under strains of about 1%): C₁₁ = 107, C₁₂ = 53.1, C₄₄ = 52.6.", "A polycrystal, by Hill's mean: bulk modulus 71.0 GPa, shear modulus 40.1 GPa, Young's modulus 101 GPa, Poisson's ratio 0.26."]}, "run_times": {"this_calculation": ["The learned potential PET-OMat, finite-difference Hessian to precondition DFT's relaxation, 2 runs (2 atoms): 8 to 9 s each on 4 vCPUs (AMD EPYC).", "VASP, vdW-DF-cx relaxation in a fixed cell for the elastic constants, 2 runs (2 atoms, 7×7×7 k-mesh): 32 s (3 steps) and 5.7 min (2 steps) on 16 vCPUs (AMD EPYC).", "Together these used 1.7 vCPU-hours."]}}